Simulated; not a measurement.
{"formula": "InNbO4", "space_group": "C2/m", "property": "point defect", "of": {"defect": "O vacancy", "site": ["O", "4i", 0.1312, 0, 0.9877]}, "method": {"name": "DD-RSH-CAM supercell at one k-point, with the atoms held where r²SCAN left them after a search in PBEsol, and corrected for its size, with a higher spin's energy counted from its closed shell's by a second code", "program": "VASP 6.6.1, with our DFT code for the band gap and the permittivities, our DFT code for the energy of a higher spin against its closed shell, and pydefect 0.10.1 for the correction", "known_error": "Seven anion vacancies' levels were 0.2 eV from measured ones on average. None of those checks against measurement had a state whose energy was counted from its closed shell's by a second code, as one is here."}, "notes": ["The remaining notes are on the crystal's structure and ground state.", "In a wide-gap oxide of Ti, V, Nb, Ta, Mo or W, the gap in r²SCAN is typically 0 to 15% below the measured edge of absorption, by our tests."], "caution": "Some of these results are doubtful; see the notes after them.", "structure": {"cell": {"a": 13.252, "b": 3.89, "c": 6.967, "beta": 107.35}, "sites": [["In", "4i", 0.1942, 0, 0.2986], ["Nb", "4i", 0.0985, 0, 0.7177], ["O", "4i", 0.0502, 0, 0.3695], ["O", "4i", 0.1312, 0, 0.9877], ["O", "4i", 0.2468, 0, 0.6472], ["O", "4i", 0.3731, 0, 0.3051]], "relaxed_in": "r²SCAN", "starting_structure": "a calculated one from the Open Quantum Materials Database"}, "values": {"host_band_gap_eV": 6.49, "stable_charges": [2, 0, -1, -2], "transition_levels": [{"charges": "+2/0", "above_valence_band_eV": 4.02, "below_conduction_band_eV": 2.47}, {"charges": "0/-1", "above_valence_band_eV": 4.64, "below_conduction_band_eV": 1.86}, {"charges": "-1/-2", "above_valence_band_eV": 5.37, "below_conduction_band_eV": 1.13}]}, "ground_state": {"method": "r²SCAN", "program": "our DFT code", "energy_above_hull_meV_per_atom": 45, "magnetic_order": "none"}, "notes_on_the_results": {"notes": ["Charges from +2 to −2 were calculated, in a supercell of 72 atoms whose images lie 9.9 Å apart. There, at one mean-value k-point, away from Γ, VASP relaxed 14 defect structures with PBEsol, and then, with r²SCAN, the best at each charge that the defect held. A relaxation stops, often at its first step in the second functional, once it is predicted to gain under 4 meV more in the first or 8 meV in the second, and that gain is counted. One that runs out of steps may have up to 50 meV left. The size correction (after Kumagai and Oba) uses a static permittivity of 11 to 32 by axis. Of three sites it is on the one that is lowest at a charge of +2, by 0.13 and 0.38 eV in PBEsol. Its other charges were started only there, and on another site its levels may differ. Of the four sites that O has, only three were calculated.", "VASP then ran DD-RSH-CAM on five of the defect's structures and on the perfect cell, with the atoms held. Those are the states that were stable in r²SCAN or might become so, and the hybrid hasn't tested any other charge. The valence-band top is the perfect cell's highest level, moved by r²SCAN's step from its k-point to the true top, and the gap of 6.5 eV is DD-RSH-CAM's by our DFT code. DD-RSH-CAM's share of exact exchange falls from 100% at short range to 24% at long range, which is the inverse of the crystal's electronic permittivity, and is half way between at 0.4 Å. Where a band edge is made of d levels whose shell isn't full, DD-RSH-CAM's gap can be far too wide: by 1 to 3 eV in the monoxides from MnO to NiO (Liu et al., 2020, J. Phys.: Condens. Matter 32, 015502). In our tests it is 0.7 eV too wide in TiO₂, whose shell is empty, and in LiCoO₂, whose cobalt has no moment, it is 6.5 eV where HSE06 gives 4.2.", "As the Fermi level rises through the gap, the defect's charge goes from +2 to 0, then −1, then −2. (+2/0) lies 4.02 eV above the valence-band top and 2.47 eV below the conduction-band bottom. It takes more than one electron at once (negative U), and there the charge +1 lies 0.35 eV higher. (0/−1) lies 4.64 eV above the valence-band top and 1.86 eV below the conduction-band bottom. (−1/−2) lies 5.37 eV above the valence-band top and 1.13 eV below the conduction-band bottom.", "At a charge of +2, its nearest Nb (at first 1.80 Å away) moves about 0.45 Å outwards, and its nearest In (at first 2.08 Å away) moves about 0.2 Å outwards. At a charge of 0, its nearest Nb (at first 1.80 Å away) moves about 0.05 Å outwards, and its nearest In (at first 2.08 Å away) moves about 0.8 Å inwards. At a charge of −1, with one unpaired electron and 80% of the atoms' spin on one Nb, its nearest Nb (at first 1.80 Å away) moves by under 0.05 Å on average, and its nearest In (at first 2.08 Å away) moves about 0.8 Å inwards. At a charge of −2, with two unpaired electrons and 73% of the atoms' spin on one Nb, its nearest Nb (at first 1.80 Å away) moves by under 0.05 Å on average, and its nearest In (at first 2.08 Å away) moves about 0.9 Å inwards.", "Where a closed shell's last filled and first empty orbitals lay close in energy and were at least partly localised, our DFT code relaxed it in r²SCAN both without spin and as a triplet. For the charge of −2, where they lay 0.06 eV apart, the triplet was then relaxed in VASP too, and there it lies 0.39 eV lower than the closed shell, and so takes its place. Our DFT code then ran DD-RSH-CAM on both spins, each held at its own structure in r²SCAN. The higher spin's energy is VASP's for the closed shell plus our DFT code's difference, and its atoms' spins are our DFT code's, by Hirshfeld's partition. In DD-RSH-CAM the triplet at −2 is 0.96 eV lower than the closed shell, and takes its place. No state with opposed spins and no net moment was sought.", "At a charge of −2, DD-RSH-CAM leaves a force of 1.2 eV/Å, net of any in the perfect cell, on an atom, so that state might gain up to some tenths of an eV by relaxing.", "Each charge's spin was chosen at a k-point that splits degenerate levels, and in PBEsol unless another came close there or a triplet was run as above, so a higher one may be the true one.", "In the study in r²SCAN, the last electron at a charge of −2 is bound hardly more deeply, if at all, than one that traps itself in the perfect crystal, which gains 0.53 eV with its self-interaction avoided. So it may belong or pass to the host, and that charge may not be stable.", "The remaining notes are on the crystal's structure and ground state.", "The crystal lies 45 meV per atom above another structure of this formula, a measured one (COD 1524100) in space group P2/c."]}, "run_times": {"this_property": ["Our DFT code, r²SCAN DFPT permittivity and Born charges with their ground state (12 atoms, 72 k-points, further k-points of its own for the field's response): 16 s on 16 vCPUs (AMD EPYC).", "Our DFT code, RPA@r²SCAN dielectric matrix at one q-point with its ground state (12 atoms, 4 k-points, 715 empty bands, 150 eV screening cutoff): 10 s on 16 vCPUs (AMD EPYC).", "Our DFT code, DD-RSH-CAM single point (12 atoms, 36 k-points): 23 s on 16 vCPUs (AMD EPYC).", "Our DFT code, DD-RSH-CAM's screened stand-in single point with band energies (12 atoms, 36 k-points, bands at 5 k-points): 44 s on 16 vCPUs (Intel Xeon).", "Our DFT code, r²SCAN single point (12 atoms, 72 k-points): 7 s on 4 vCPUs (Intel Xeon).", "Our DFT code, HSE06 single point with band energies (12 atoms, 36 k-points, bands at 5 k-points): 40 s on 16 vCPUs (Intel Xeon).", "Our DFT code, r²SCAN single point with band energies (12 atoms, 135 k-points, bands at 4 k-points): 13 s on 4 vCPUs (Intel Xeon).", "Our DFT code, r²SCAN DFPT Γ-point phonons, permittivity and Born charges with their ground state (12 atoms, 72 k-points, further k-points of its own for the field's response): 22 s on 16 vCPUs (AMD EPYC).", "pydefect, finite-size charge corrections, 22 runs: 2 to 4 s each on 4 vCPUs, summing to 52 s.", "Our DFT code, r²SCAN relaxation of a supercell's atoms, to compare its spins, 2 runs (71 atoms, 1 k-point): 1.9 min (4 steps) and 11 min (spin-polarised, 5 steps) on 4 vCPUs (Intel Xeon).", "Our DFT code, DD-RSH-CAM single point of a supercell, to compare its spins, 2 runs (71 atoms, 1 k-point): 12 min and 16 min (spin-polarised) on 4 vCPUs (Intel Xeon).", "Its runs, timed or not, include those on the perfect crystal, and the semilocal search for the defect's structures."]}}